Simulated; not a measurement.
{"formula": "CeGdH2Br4", "space_group": "P-6m2", "property": "orbital make-up of the electronic states", "method": {"name": "r²SCAN+rVV10, with Löwdin's projections of the states", "program": "our DFT code", "known_error": "In our tests on 61 crystals, our DFT code and VASP agreed within 0.05 eV on a centre and 1 point on a share nine times in ten, but another choice of orbitals often changes a share by 10 to 60% of itself, and typically moves a centre by 0.1 eV, or by 0.3 for an early metal's d and 0.7 for a metal's p."}, "notes": ["Our DFT code projects the states on free atoms' orbitals, made orthogonal by Löwdin's method, and our own script averages over energy, so counts and shares are approximate.", "A shell's centre is the mean energy of the middle 80% of its filled states, over all its element's atoms, and its marks are the means around their 10% and 90% points. Its count includes its share of the bonds, so a formally empty shell has one too.", "r²SCAN puts Gd's filled 4f states about 3 eV too high, and its empty ones too low.", "The shares of the highest filled and the lowest empty state are means over any states that are degenerate with them. Those within 0.3 eV can differ, since a flatter band nearby can outweigh that state.", "The rest of the states lies in shells that aren't named, such as most elements' outer s, or in no orbital, as between the atoms. Most metals' empty p shells aren't projected on, so their neighbours' counts and shares take in part of that weight.", "The d shells of Ce and Gd are wide enough to take in part of the neighbours' states, so their weight in the filled states can be too high.", "The remaining notes are on the crystal's structure and ground state.", "r²SCAN leaves the 4f electron of trivalent Ce at the Fermi level, which can make an insulator a metal. A partly filled 4f shell has several states in r²SCAN, and a calculation can end in one that is up to 0.1 eV per atom above the lowest.", "Beside the open 4f shell of trivalent Ce, Eu or Yb, the gap in r²SCAN+rVV10 usually opens at the 4f levels, and was 4 to 8 times too narrow in our tests on five oxides.", "r²SCAN+rVV10 can choose the wrong magnetic order, or give one to a crystal that really has none."], "caution": "The crystal's structure or ground state is in some doubt; see the notes after the results.", "structure": {"cell": {"a": 3.947, "c": 13.972}, "sites": [["Ce", "1a", 0, 0, 0], ["Gd", "1b", 0, 0, 0.5], ["H", "1c", "1/3", "2/3", 0], ["H", "1f", "2/3", "1/3", 0.5], ["Br", "2h", "1/3", "2/3", 0.3647], ["Br", "2i", "2/3", "1/3", 0.1413]], "relaxed_in": "r²SCAN+rVV10", "starting_structure": "a calculated one from the Open Quantum Materials Database"}, "values": {"filled_shells": {"Ce 5d": {"electrons_per_atom": 1.8, "centre_eV": null, "lower_mark_eV": null, "upper_mark_eV": -2.9}, "Ce 4f": {"electrons_per_atom": 1.2, "centre_eV": -0.39, "lower_mark_eV": -3.1, "upper_mark_eV": 0.0}, "Gd 5d": {"electrons_per_atom": 1.8, "centre_eV": null, "lower_mark_eV": null, "upper_mark_eV": -2.6}, "Gd 4f": {"electrons_per_atom": 7.1, "centre_eV": -5.73, "lower_mark_eV": -5.8, "upper_mark_eV": -5.6}, "H 1s": {"electrons_per_atom": 1.1, "centre_eV": -3.72, "lower_mark_eV": -5.7, "upper_mark_eV": -2.5}, "Br 4p": {"electrons_per_atom": 5.3, "centre_eV": -3.86, "lower_mark_eV": -5.1, "upper_mark_eV": -3.0}}, "shares_within_0.3_eV_of_the_valence_band_top_percent": {"Ce 4f": 97, "Ce 5d": 2, "Br 4p": 1}, "shares_within_0.3_eV_of_the_conduction_band_bottom_percent": {"Ce 4f": 96, "Ce 5d": 2, "Br 4p": 1}, "shares_of_the_highest_filled_state_percent": {"Ce 4f": 99, "Ce 5d": 1}, "shares_of_the_lowest_empty_state_percent": {"Ce 4f": 97, "Ce 5d": 2, "the rest": 1}, "other_spins_edge_below_the_valence_band_top_eV": 1.82, "other_spins_edge_above_the_conduction_band_bottom_eV": 0.81, "top_and_bottom_have_opposite_spins": false}, "ground_state": {"method": "r²SCAN+rVV10", "program": "our DFT code", "energy_above_hull_meV_per_atom": 7, "magnetic_order": "ferrimagnetic", "kind_of_order_is_decided_in_this_method": false}, "notes_on_the_results": {"notes": ["Part of Ce 5d lies far down, among the s bands, which pull its lower mark down to −10.4 eV, and can pull its centre too, which comes out at −4.12 eV, so neither is given as a value.", "Part of Gd 5d lies far down, among the s bands, which pull its lower mark down to −11.8 eV, and can pull its centre too, which comes out at −4.32 eV, so neither is given as a value.", "Energies are from the valence-band top, and states are counted down to −12 eV, or −17 for Ce 5d, Gd 5d and Br 4p. A shell may have gaps between its marks, so its centre is a mean and needn't be a level. Weight in a distant band can pull a mark far out, and the centre too.", "These states are calculated without spin–orbit coupling, which would split Br 4p, Ce 4f and Gd 4f.", "The remaining notes are on the crystal's structure and ground state.", "The magnetic order is undecided, since the lowest states are too close to rank with confidence.", "A distortion to a lower symmetry strains the crystal by up to 0.2% and shifts atoms by up to 0.01 Å, which is averaged out in the structure that is given."]}, "run_times": {"this_property": ["Our DFT code, r²SCAN+rVV10 single point with density of states (16 atoms, 120 k-points, 448-point k-mesh for the density of states, spin-polarised): 3.7 min on 16 vCPUs (Intel Xeon)."]}}